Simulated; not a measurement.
{"formula": "Ag6InGa", "space_group": "R-3", "property": "plasma frequency and Fermi velocity", "method": {"name": "r²SCAN", "program": "The DFT code and BoltzTraP2 26.3.1", "known_error": "In our tests on 28 metals, its plasma frequencies missed the measured ones by 13% in the median and were mostly too high, most of all in the magnets Fe and FeSn, at 1.7 and 2.6 times the measured."}, "notes": ["BoltzTraP2 interpolated the bands from 1990 irreducible k-points. The sums over the Fermi surface are at 300 K, without spin–orbit coupling. The plasma frequency is Drude's, unscreened. All electrons are taken to have one mean free path λ, which isn't calculated. Correlations that make electrons heavier are left out."], "values": {"plasma_frequency_eV": 6.09, "rms_fermi_velocity_1e5_m_per_s": 10.2, "resistivity_times_mean_free_path_1e-16_ohm_m2": 14.3, "lowest_plasma_frequency_eV": 5.92, "highest_plasma_frequency_eV": 6.17, "resistivity_times_mean_free_path_along_best_axis_1e-16_ohm_m2": 14.0, "resistivity_times_mean_free_path_along_worst_axis_1e-16_ohm_m2": 15.0}, "structure": {"cell": {"a": 7.71, "c": 8.567}, "sites": [["Ag", "18f", 0.0075, 0.3057, 0.243], ["In", "3a", 0, 0, 0], ["Ga", "3b", 0, 0, 0.5]], "relaxed_in": "r²SCAN", "starting_structure": "a calculated one from the Alexandria database"}, "ground_state": {"method": "r²SCAN", "program": "dft", "energy_above_hull_meV_per_atom": 55, "magnetic_order": "none"}, "notes_on_the_results": {"notes": ["The plasma frequency is 6.17 eV in the ab plane and 5.92 along c, with a root mean square of 6.09. On their own k-mesh, these sums have 0.25 states per eV and atom at the Fermi level.", "The resistivity times λ is 14.0 × 10⁻¹⁶ Ω m² in the ab plane and 15.0 along c, with a harmonic mean of 14.3.", "The remaining notes are on the crystal's structure and ground state.", "The crystal's relaxation began in space group P-1 with 8 atoms in the primitive cell, and ended within 0.03 Å of the higher symmetry of space group R-3."]}, "run_times": {"this_property": ["r²SCAN single point with band energies, 6 runs (8 atoms, 360 k-points): from 15 s (bands at 320 k-points) to 25 s (bands at 730 k-points) on 16 vCPUs (AMD EPYC), summing to 1.9 min.", "BoltzTraP2, band interpolation and Boltzmann transport, 3 runs (8 atoms, 4 bands): from 14 s (730 irreducible k-points) to 31 s (1,990 irreducible k-points) on 4 vCPUs (AMD EPYC), summing to 60 s.", "Together these used 35 vCPU-minutes."]}}